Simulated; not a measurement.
{"formula": "Mg2ZnBN3", "space_group": "P6_3/mmc", "property": "relaxed structure and formation energy", "method": {"name": "r²SCAN", "program": "dft", "known_error": "On compounds other than oxides and halides in our tests, it missed measured formation enthalpies by 0.06 eV per atom and volumes by 1.6% on average. Its competing phases and elements may have used one too. Put on one zero, their energies agreed within 0.13 meV per atom in nine of ten, but about one magnetic run in fifty ended in another state."}, "notes": ["A learned potential took the relaxation's first steps, and DFT finished it. No distortion of lower symmetry was looked for, except any that an order of spins or orbitals brings, so the crystal may be unstable against one.", "The hull is built from a list of measured and predicted phases of these elements, in the same method. Most of those were relaxed by a learned potential and then loosely by DFT, which in a few left the potential's cell as it was.", "A label such as N1 counts that element's sites, in the structure's order.", "Our list of phases has no other structure of this formula, so none was compared.", "The gap in r²SCAN is typically 20 to 30% too narrow, by our tests."], "structure": {"cell": {"a": 3.444, "c": 16.479}, "sites": [["Mg", "4f", "1/3", "2/3", 0.1228], ["Zn", "2b", 0, 0, 0.25], ["B", "2a", 0, 0, 0], ["N", "2c", "1/3", "2/3", 0.25], ["N", "4e", 0, 0, 0.0811]], "relaxed_in": "r²SCAN", "before_relaxation": {"source": "a calculated one, made by putting other elements into a structure from the Materials Project or the Crystallography Open Database and relaxing it with the learned potential PET-OMat", "space_group": "P6_3/mmc", "cell": {"a": 3.472, "c": 16.644}, "sites": [["Mg", "4f", "1/3", "2/3", 0.1225], ["Zn", "2b", 0, 0, 0.25], ["B", "2a", 0, 0, 0], ["N", "2c", "1/3", "2/3", 0.25], ["N", "4e", 0, 0, 0.0808]]}}, "values": {"formation_energy_eV_per_atom": -0.862, "energy_above_hull_meV_per_atom": 12, "cohesive_energy_eV_per_atom": 4.5, "band_gap_eV": 1.25, "gap_is_direct": true, "least_direct_gap_eV": 1.25, "density_g_per_cm3": 3.27, "volume_Å3_per_atom": 12.09, "magnetic_order": "none", "dimensions_of_bonding": 3, "is_polar": false, "nearest_neighbours_Å": {"B–N": 1.34, "Zn–N": 1.99, "Mg–N": 2.1}, "neighbours": {"Mg": "4 N at 2.10 Å [MgN₄ tetrahedron]", "Zn": "5 N (3 at 1.99 and 2 at 2.78 Å) [ZnN₃ trigonal plane]", "B": "2 N at 1.34 Å (180° apart)", "N1": "3 Zn at 1.99 Å and 2 Mg at 2.10 Å", "N2": "1 B at 1.34 Å, 3 Mg at 2.10 Å and 1 Zn at 2.78 Å"}, "shortest_distances_of_other_pairs_Å": {"Mg–Zn": 2.89, "Mg–Mg": 3.44, "Zn–Zn": 3.44}, "lowest_mixture_of_other_formulas": [{"formula": "Mg2ZnN2", "space_group": "I4/mmm", "share_of_atoms": 0.714, "formation_energy_eV_per_atom": -0.673, "structure_is_from": "our own calculations"}, {"formula": "BN", "space_group": "P6_3/mmc", "share_of_atoms": 0.286, "formation_energy_eV_per_atom": -1.379, "structure_is_from": "the Materials Project"}], "energy_above_that_mixture_meV_per_atom": 12}, "notes_on_the_results": {"notes": ["Through its 4 N, Mg shares edges with 3 Zn, and corners with 7 Mg (Mg–N–Mg 110 to 180°). Through its 5 N, Zn shares edges with 6 Mg, and corners with 6 Zn (Zn–N–Zn 120°). That count leaves out B.", "The formation energy is relative to hcp Mg, hcp Zn, α-rhombohedral B and N₂ molecules.", "The relaxed crystal is itself among the listed phases, one from our own calculations.", "No moments survive from a start with parallel spins.", "The band gap is direct, at Γ."]}, "run_times": {"relaxation_and_ground_state": ["The learned potential PET-MAD, first guess at the structure, which DFT may not use (14 atoms): 16 s on 4 vCPUs (AMD EPYC).", "r²SCAN single point, 2 runs (14 atoms): 10 s (363 k-points) and 12 s (98 k-points, spin-polarised) on 4 vCPUs (AMD EPYC).", "r²SCAN relaxation (14 atoms, 98 k-points, 5 steps): 9 s on 4 vCPUs (AMD EPYC).", "r²SCAN single point with band energies, 2 runs (14 atoms, 98 k-points): 6 s (bands at 3 k-points) and 12 s (bands at 52 k-points) on 4 vCPUs (AMD EPYC).", "Together these used 4.3 vCPU-minutes."]}}